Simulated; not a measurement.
{"formula": "Fr2HgCl4", "space_group": "I4/mmm", "property": "refractive index and optical absorption", "method": {"name": "r²SCAN+rVV10 by independent particles, moved to HSE06's gap, without excitons, local fields, phonons or spin–orbit coupling", "program": "dft", "known_error": "In our tests on 54 crystals with direct gaps over 1.2 eV, it missed the refractive index measured below the gap by 3% on average, while Abbe numbers were about a quarter too high, and absorption near the edge was often only half the measured."}, "notes": ["The onsets share the error of HSE06's gap. In our tests on 150 semiconductors to which it gave 1 to 4 eV, HSE06 missed the measured gap by 0.3 eV on average, and was up to about 1 eV too narrow in ionic ones.", "The remaining notes are on the crystal's structure and ground state.", "Nearly all the compounds of Fr from which the hull is built are copies of like elements' compounds, so a missing competing phase is likelier than usual.", "The gap of a halide in r²SCAN+rVV10 is typically 25 to 35% too narrow, by our tests."], "caution": "Some of these results are doubtful; see the notes after them.", "values": {"refractive_index_at_long_wavelengths": 1.81, "electronic_permittivity": 3.28, "refractive_index_at_589_nm": 1.86, "refractive_index_at_589_nm_by_polarisation": {"across c": 1.87, "along c": 1.86}, "birefringence_at_long_wavelengths": 0.001, "birefringence_at_589_nm": 0.01, "abbe_number": 20, "onset_of_direct_absorption_at_1_per_μm_eV": 3.86, "onset_above_band_gap_eV": 1.29, "onset_of_direct_absorption_at_10_per_μm_eV": 4.02, "direct_absorption_at_589_nm_per_μm": 0, "efficiency_of_an_ideal_solar_cell_0.5_μm_thick_by_direct_absorption_percent": 0.1}, "structure": {"cell": {"a": 5.365, "c": 17.023}, "sites": [["Fr", "4e", 0, 0, 0.3596], ["Hg", "2a", 0, 0, 0], ["Cl", "4c", 0, 0.5, 0], ["Cl", "4e", 0, 0, 0.1533]], "relaxed_in": "r²SCAN+rVV10", "starting_structure": "a guess, made by putting other elements into another crystal's structure, with its cell estimated from like compounds, by learned potentials and a fit to DFT's volumes"}, "ground_state": {"method": "r²SCAN+rVV10", "program": "dft", "energy_above_hull_meV_per_atom": 0, "magnetic_order": "none"}, "notes_on_the_results": {"notes": ["Every transition is moved up by 0.79 eV, which makes the least direct gap 3.86 eV, as in HSE06. The band gap in HSE06 is 2.57 eV, and without phonons nothing is absorbed between the two.", "The transition across r²SCAN+rVV10's least direct gap, at Γ, is allowed: its Kane energy 2|p|²/m is 1.38 eV, as a mean over polarisations (2.1 across c and 0.00 along c). That is summed over the 2 transitions within about 0.03 eV of the lowest. Another strong transition lies only 0.06 eV higher, and isn't counted.", "Up to 11 eV, the mean ε₂, smoothed by 0.1 eV, has 6 peaks, of which the lowest in energy and the most prominent are 2.5 at 4.2 eV, 2.4 at 5.8 eV, 1.9 at 7.0 eV and 3.4 at 10.4 eV.", "Sunlight (AM1.5G) offers 5.4 mA/cm² above the band gap of 2.57 eV, of which a film 500 nm thick on a mirror, with no reflection at its front, absorbs 0.0 by direct transitions. With only the radiative loss of a perfect absorber with that gap, a film's efficiency would be 0.1%. With so indirect a gap a real film also absorbs with a phonon's help, as silicon does, and could be far more efficient.", "Spin–orbit coupling, which is left out, narrows the least direct gap by 0.13 eV, and may move the onsets by as much."]}, "run_times": {"this_property": ["HSE06 single point with band energies (7 atoms, 75 k-points, bands at 5 k-points): 30 s on 16 vCPUs (Intel Xeon).", "r²SCAN+rVV10 single point with independent-particle optics, 2 runs (7 atoms, 64 k-points): 37 s (1 k-point for the optics, 18 empty bands) and 2.7 min (43 empty bands, k·p interpolation between the k-points) on 4 vCPUs (Intel Xeon).", "Together these used 21 vCPU-minutes."]}}